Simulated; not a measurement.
{"property": "core-level binding energies and their shifts (XPS)", "surface": "bare NiSi(010), in the setting Pnma, whose b is the shortest axis", "species": "NF3 (nitrogen trifluoride), after a reaction on the surface. It is split into N (bonded to the surface's Ni and Si) and 3 × F (bonded to the surface's Si). Within the adsorbate 3 F–N bonds opened. Within the slab 2 Ni–Si bonds opened.", "structure_from": "r²SCAN+rVV10 in our DFT code relaxed it, after a search with a learned potential. That search was for the whole adsorbate and met this product on the way, so other products may lie lower, and the barrier to it wasn't calculated. In that functional it lies at -12.23 eV from the clean slab and the free adsorbate.", "series": ["Core levels of the products of the adsorption of fluorinating gases on bare NiSi(010), in the setting Pnma, whose b is the shortest axis, changing the gas", "Core levels of the products of the adsorption of the compounds MF3 on bare NiSi(010), in the setting Pnma, whose b is the shortest axis, changing the central atom M", "Core levels of the products of the adsorption of NF3 on bare silicides and aluminides, changing the compound"], "slab": "The slab was cut from the bulk crystal, with 5 atomic layers. The lowest 2 are held at the bulk's places. Here its cell has 40 Ni, 40 Si, N and 3 F in all, on 1.13 nm², which makes 0.89 of the added species per nm². This five-layer slab takes a (1×2) distortion of up to 0.5 Å, which is calculated and not a measured one, and an adsorbate can change it. The clean face is metastable, as a rearranged form of a slab of 80 atoms lies about 0.1 eV lower in r²SCAN+rVV10.", "definition": "A binding energy is the energy that takes one electron out of that atom's core shell, with the other electrons relaxed and the nuclei held, as in the main line of an X-ray photoelectron spectrum (XPS). It counts from the Fermi level. For a shift from a gas, the clean face's work function is added. A shift is this line less the other, so that a positive one is a higher binding energy. Its initial-state part is the change in the depth of the shell's Kohn–Sham level without a hole, and its final-state part is the rest, which is negative where the hole is better screened. Satellites, multiplets and vibrations are left out.", "method": "Plane-wave PAW DFT in VASP 6.6.1, in r²SCAN, RPBE and PBEsol, all on that one structure, with a cutoff of 450 eV, real-space projectors, Gaussian smearing of 0.15 eV, a shifted 3×3 mesh, and the Coulomb kernel cut off across the vacuum. The PAW files are Ni, Si_GW, N_GW and F. Each energy is the difference of two self-consistent total energies, with and without the hole (ΔSCF). The hole is spherical and has no spin, and the rest of the core is frozen. The runs have no spin. The electron goes to the Fermi level. Our own classical correction, for a charge and its mirror image with the calculated dipole, takes out the repulsion of the hole's periodic images. Charges are Bader's, from critic2, and count the hole's own. They're only a rough guide to a shift, since a hole makes its atom's basin swell, and the border between two atoms of one element moves easily. So a species' gain of Bader electrons overstates what the hole draws from the slab, most of all where its atom is bonded to the surface. A bond here is a distance within about 0.4 Å of the sum of two covalent radii.", "scale": "The calculation gives only differences, so each functional is made to match one measured line of each element, which no shift depends on: F 1s at 694.31 eV in HF gas (as given by Beach, 1985); N 1s at 405.52 eV in NH3 gas (as given by Jana and Herbert, 2023); Si 2p3/2 at 107.1 eV in SiH4 gas (our estimate from the 107.3 eV that Ozaki et al., 2016 give for Si 2p, which we take for the doublet's centre); Ni 2p3/2 at 852.8 eV from the Fermi level in NiAl (as given by Hsu et al., 1988).", "known_errors": "Our lab check was on faces of metals, clean and with atoms or small molecules. r²SCAN missed 19 measured shifts of the substrate's own top atoms by 0.07 eV on average, or 20% of their mean size (RPBE by 0.06 eV and PBEsol by 0.06 eV), and by 0.1 at most, and had the right sign in 15 of the 15 of 0.2 eV or more. It missed 34 binding energies by 0.20 eV on average, or 0.05% (RPBE by 0.26 eV and PBEsol by 0.27 eV), and by 0.7 at most. In a change of those from one species or surface to another it missed by 0.29 eV, or 23% of the changes' mean size. That met our own marks. It had no case like this one, with such a species on this sort of substrate, so these values' errors may be larger. The scale of Ni is set in a metallic crystal, and carries over to other materials less well. On such scales r²SCAN's binding energies of gases were off from measurements by -0.1 to +0.1 eV for Sn, -1.2 to -0.3 eV for Ti, -1.1 to -0.3 eV for Cr, +0.3 to +0.4 eV for Fe and +0.2 to +0.9 eV for Co (at most 0.3%), and no other element was tested. A distance between such a line and another element's has that error too, and shifts between like compounds should be surer. On the molecules by which we chose the PAW files, r²SCAN's shifts differed on average from those of all-electron PySCF, whose whole core relaxes, by 0.03 eV for F (3%; 8 molecules; 0.01 eV in the final-state part alone), 0.04 eV for N (1%; 8 molecules; 0.02 eV in the final-state part alone), 0.18 eV for Si (7%; 6 molecules; 0.11 eV in the final-state part alone) and 0.08 eV for Ni (8%; 3 molecules; 0.23 eV in the final-state part alone). In tests on Al, Cu or Ru, a line moved by 0.02 eV on average and 0.07 at most with the holes twice as far apart, at the same coverage (6 holes, in PBEsol); by 0.01 eV on average and 0.02 at most with a finer k-mesh (6 holes, in PBEsol); by 0.04 eV on average and 0.14 at most with a cutoff of 600 eV and exact projectors (6 holes, in r²SCAN). At the top of a tall species the holes' distance moved one by 0.11 eV. No thicker slab of a metal was tested. No shift of a surface species from a free molecule was checked against measurements, and such a one also has the error of the face's vacuum level. The lines are for this coverage, and include the field of the species in the other cells. In three PBEsol tests outside metals, a quarter of the coverage moved a line by 0.14 to 0.37 eV, or 14 to 27% of the species' change to the vacuum level. A line also depends on its structure: bonds 0.02 Å shorter moved one molecule's Hf 4f by 0.22 eV.", "not_calculated": "The lines of 1 further sort of atom in or beside the species.", "substrate": {"about": "Its own lines are of a hole in a supercell of 96 atoms of the bulk crystal, at the slab's calculated lattice. The scales' crystals have lattices of their own, so even a pure metal's line can differ a little from the one that sets its scale.", "binding_energy_eV": {"Ni 2p3/2": {"r²SCAN": 853.74, "RPBE": 853.68, "PBEsol": 853.66}, "Si 2p3/2": {"r²SCAN": 99.57, "RPBE": 99.68, "PBEsol": 99.77}}, "clean_face's_work_function_eV": {"r²SCAN": 4.72, "RPBE": 4.54, "PBEsol": 4.73}, "work_function_with_the_species_in_r²SCAN_eV": 5.26}, "lines": [{"line": "F 1s", "atom": "F1", "which_is": "F, bonded to Si of the surface", "atoms_like_it_with_itself": 3, "bond_lengths_ang": {"surface Si": [1.6]}, "height_over_the_clean_face's_outermost_heavy_atom_ang": 1.6, "binding_energy_eV": {"r²SCAN": 684.99, "RPBE": 684.95, "PBEsol": 685.01}, "shifts": [{"from": "free NF3's F bonded to N", "eV": {"r²SCAN": -5.09, "RPBE": -5.11, "PBEsol": -5.03}, "initial-state_part_in_r²SCAN_eV": -2.34, "final-state_part_in_r²SCAN_eV": -2.75}], "in_r²SCAN": {"bader_charge_without_and_with_the_hole_e": [-0.85, -0.08], "species'_gain_of_bader_electrons_with_the_hole": 0.26, "range_of_the_like_atoms'_initial-state_shifts_from_this_one_eV": [-0.06, 0.03], "correction_for_the_hole's_images_already_included_eV": -0.02}}, {"line": "N 1s", "atom": "N2", "which_is": "N, bonded to 2 Si and 2 Ni of the surface", "atoms_like_it_with_itself": 1, "bond_lengths_ang": {"surface Si": [1.76, 1.79], "surface Ni": [1.89, 1.95]}, "height_over_the_clean_face's_outermost_heavy_atom_ang": 0.1, "binding_energy_eV": {"r²SCAN": 396.79, "RPBE": 396.86, "PBEsol": 397.08}, "shifts": [{"from": "free NF3's N bonded to 3 F", "eV": {"r²SCAN": -12.7, "RPBE": -12.48, "PBEsol": -12.32}, "initial-state_part_in_r²SCAN_eV": -7.33, "final-state_part_in_r²SCAN_eV": -5.37}], "in_r²SCAN": {"bader_charge_without_and_with_the_hole_e": [-1.89, -1.59], "species'_gain_of_bader_electrons_with_the_hole": 0.69, "correction_for_the_hole's_images_already_included_eV": 0.0}}, {"line": "Si 2p3/2", "atom": "Si3", "which_is": "surface Si bonded to 3 Ni, and to F and N of the species", "atoms_like_it_with_itself": 1, "bond_lengths_ang": {"Ni": [2.37, 2.38, 2.43], "species F": [1.6], "species N": [1.76]}, "height_over_the_clean_face's_outermost_heavy_atom_ang": 0.3, "binding_energy_eV": {"r²SCAN": 100.52, "RPBE": 100.53, "PBEsol": 100.59}, "shifts": [{"from": "the substrate's own line", "eV": {"r²SCAN": 0.95, "RPBE": 0.85, "PBEsol": 0.82}, "initial-state_part_in_r²SCAN_eV": 0.46, "final-state_part_in_r²SCAN_eV": 0.49}], "in_r²SCAN": {"bader_charge_without_and_with_the_hole_e": [1.77, 1.31], "correction_for_the_hole's_images_already_included_eV": 0.0}}, {"line": "Ni 2p3/2", "atom": "Ni4", "which_is": "surface Ni bonded to 4 Si, and to N of the species", "atoms_like_it_with_itself": 1, "bond_lengths_ang": {"Si": [2.25, 2.3, 2.41, 2.45], "species N": [1.95]}, "height_over_the_clean_face's_outermost_heavy_atom_ang": 0.0, "binding_energy_eV": {"r²SCAN": 852.71, "RPBE": 852.7, "PBEsol": 852.7}, "shifts": [{"from": "the substrate's own line", "eV": {"r²SCAN": -1.03, "RPBE": -0.98, "PBEsol": -0.96}, "initial-state_part_in_r²SCAN_eV": -0.81, "final-state_part_in_r²SCAN_eV": -0.22}], "in_r²SCAN": {"bader_charge_without_and_with_the_hole_e": [-0.1, 0.2], "correction_for_the_hole's_images_already_included_eV": 0.0}}, {"line": "Si 2p3/2", "atom": "Si5", "which_is": "surface Si bonded to 5 Ni and Si, and to N of the species", "atoms_like_it_with_itself": 1, "bond_lengths_ang": {"Ni": [2.27, 2.31, 2.32, 2.35, 2.41], "Si": [2.61], "species N": [1.79]}, "height_over_the_clean_face's_outermost_heavy_atom_ang": -1.6, "binding_energy_eV": {"r²SCAN": 99.83, "RPBE": 99.9, "PBEsol": 99.97}, "shifts": [{"from": "the substrate's own line", "eV": {"r²SCAN": 0.26, "RPBE": 0.23, "PBEsol": 0.21}, "initial-state_part_in_r²SCAN_eV": 0.1, "final-state_part_in_r²SCAN_eV": 0.16}], "in_r²SCAN": {"bader_charge_without_and_with_the_hole_e": [1.2, 0.41], "correction_for_the_hole's_images_already_included_eV": 0.0}}, {"line": "Ni 2p3/2", "atom": "Ni6", "which_is": "surface Ni bonded to 3 Si, and to N of the species", "atoms_like_it_with_itself": 1, "bond_lengths_ang": {"Si": [2.27, 2.31, 2.4], "species N": [1.89]}, "height_over_the_clean_face's_outermost_heavy_atom_ang": 0.2, "binding_energy_eV": {"r²SCAN": 852.59, "RPBE": 852.58, "PBEsol": 852.57}, "shifts": [{"from": "the substrate's own line", "eV": {"r²SCAN": -1.15, "RPBE": -1.1, "PBEsol": -1.09}, "initial-state_part_in_r²SCAN_eV": -0.99, "final-state_part_in_r²SCAN_eV": -0.16}], "in_r²SCAN": {"bader_charge_without_and_with_the_hole_e": [-0.02, 0.22], "correction_for_the_hole's_images_already_included_eV": 0.0}}], "agreement_of_the_functionals": {"shifts_whose_sign_they_agree_on": 6, "shifts_whose_sign_they_disagree_on": 0, "their_mean_span": "0.13 eV, or 4% of the shifts' mean size"}, "clean_face's_top_atoms'_binding_energies_in_r²SCAN_eV": ["Si bonded to 4 Ni and Si, 0.0 Å deep: 98.99", "Ni bonded to 4 Si, 0.0 Å deep: 852.90", "Si bonded to 5 Ni, 0.0 Å deep: 99.49", "Ni bonded to 5 Si, 0.1 Å deep: 852.82", "Ni bonded to 6 Si, 1.4 Å deep: 853.49", "Si bonded to 6 Ni and Si, 1.7 Å deep: 99.35", "Ni bonded to 6 Si, 2.0 Å deep: 853.55"], "structure": {"about": "In Å, with z along the outward normal. The atoms with lines are numbered, and the rest of the species and the slab's nearest atoms follow.", "cell_ang": [[10.179, 0.0, 0.0], [0.0, 11.095, 0.0], [0.0, 0.0, 19.0]], "atoms": ["F1 0.00 0.00 0.00", "N2 -3.93 -1.42 -1.49", "Si3 -5.28 -0.30 -1.31", "Ni4 -2.10 -2.07 -1.52", "Si5 -3.48 -0.97 -3.16", "Ni6 -4.48 -3.22 -1.35", "F -2.47 1.46 -0.03", "F -5.29 0.28 0.17", "Si -2.77 2.08 -1.48", "Si -0.33 -0.59 -1.45", "Si -1.01 -3.02 -3.24", "Ni -1.78 0.51 -3.04", "Si -2.59 -4.46 -1.56", "Ni -4.47 -2.24 -4.83", "Si -5.25 -5.39 -1.57", "Ni -4.34 1.18 -2.99", "Ni -1.90 -1.57 -4.78", "Ni -6.90 0.45 -2.87", "Ni -6.98 -1.94 -1.61", "Si -5.97 -3.02 -3.21", "Ni -4.32 -4.47 -3.53", "Si -5.33 -0.03 -4.74", "Ni 0.56 -2.77 -1.68", "Si -2.75 1.64 -4.81", "Ni -9.46 1.05 -2.98", "Ni -4.49 3.52 -1.62", "Si -3.47 -1.08 -6.50", "Ni -1.90 4.31 -1.69", "Si -2.77 -3.69 -4.99", "Si 2.45 -4.17 -1.59", "Si -7.89 2.10 -1.54", "Si -6.01 2.68 -3.05"]}, "run_times": ["the ground state of a slab in VASP, in PBEsol and then RPBE and then r²SCAN (84 atoms): 1,392 s on 16 vCPUs (AMD EPYC).", "a core hole of a slab in VASP, in PBEsol and then RPBE and then r²SCAN, 6 runs (84 atoms): 900 to 1,695 s each on 16 vCPUs (AMD EPYC, Intel Xeon)."]}